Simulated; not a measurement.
{"formula": "CaMgSi", "space_group": "Pnma", "property": "point defect", "of": {"defect": "Li on Mg's site"}, "method": {"name": "DD-RSH-CAM supercell at one k-point, with the atoms held where r²SCAN left them after a search in PBEsol, and corrected for its size", "program": "VASP 6.6.1, with our DFT code for the band gap and the permittivities, and pydefect 0.10.1 for the correction", "known_error": "Four deep acceptors' levels were 0.4 to 1.2 eV deeper than measured."}, "notes": ["Those differ slightly, which adds to the error of any difference between the runs, and can by itself fail a check.", "Only the nearest neighbours are listed, so longer bonds may be left out.", "A shallow level's depth isn't the hybrid's own, since the model takes its mass and permittivity from the study in r²SCAN."], "caution": "Some of these results are doubtful; see the notes after them.", "structure": {"cell": {"a": 7.473, "b": 4.426, "c": 8.272}, "sites": [["Ca", "4c", 0.0189, 0.25, 0.1811], ["Mg", "4c", 0.1435, 0.25, 0.5639], ["Si", "4c", 0.271, 0.25, 0.8861]], "relaxed_in": "r²SCAN", "starting_structure": "a measured one from the Crystallography Open Database"}, "values": {"host_band_gap_eV": 0.21, "stable_charges": [0, -1], "transition_levels": [{"charges": "0/-1", "above_valence_band_eV": 0.0, "below_conduction_band_eV": 0.21, "kind": "shallow acceptor"}]}, "ground_state": {"method": "r²SCAN", "program": "our DFT code", "energy_above_hull_meV_per_atom": 0, "magnetic_order": "none"}, "notes_on_the_results": {"notes": ["Charges from +1 to −1 were calculated, in a supercell of 48 atoms whose images lie 11.1 Å apart. There, at one mean-value k-point, away from Γ, VASP relaxed six defect structures with PBEsol, and then, with r²SCAN, the best at each charge that the defect held. A relaxation stops, often at its first step in the second functional, once it is predicted to gain under 4 meV more in the first or 8 meV in the second, and that gain is counted. One that runs out of steps may have up to 50 meV left. The size correction (after Kumagai and Oba) uses a static permittivity of 24 to 28 by axis, from our DFT code's perturbation theory with r²SCAN. That functional gives this crystal a direct gap of only 0.18 eV, so the permittivity is a rough one, from a coarse k-mesh that avoids the points of high symmetry.", "VASP then ran DD-RSH-CAM on two of the defect's structures and on the perfect cell, with the atoms held. Those are the states that were stable in r²SCAN or might become so, and the hybrid hasn't tested any other charge. The valence-band top is the perfect cell's highest level, moved by r²SCAN's step from its k-point to the true top, and the gap of 0.2 eV is DD-RSH-CAM's by our DFT code. DD-RSH-CAM's share of exact exchange falls from 100% at short range to 6% at long range, which is the inverse of the crystal's electronic permittivity, and is half way between at 0.4 Å.", "As the Fermi level rises through the gap, the defect's charge goes from 0 to −1. (0/−1) is shallow: no deeper state of its hole was found, and a hydrogen-like model with a calculated band mass of 0.32 free-electron masses binds it by under 0.01 eV. No positive state was found to be stable in the gap.", "Counting from the valence-band top, the study from r²SCAN's energies, in HSE06's gap of 0.3 eV, has (0/−1) shallow, under 0.01 eV from the valence-band top by a hydrogen-like model.", "At a charge of −1, it has 4 Si at 2.73 to 2.86 Å, 2 Mg at 3.21 to 3.24 Å and 3 Ca at 3.23 Å, where Mg had 4 Si at 2.73 to 2.83 Å, 2 Mg at 3.26 Å and 3 Ca at 3.29 Å.", "In DD-RSH-CAM some of the charge is in a band at a charge of 0, so that state is left out.", "These further numbers aren't settled. A state at a charge of 0 isn't counted, since some of the charge is in a band. If it is counted, then by DD-RSH-CAM's own states, at 0 and −1, (0/−1) lies 0.08 eV inside the valence band. The energy of so spread a hole depends on the cell. At its one k-point, the perfect crystal's highest filled level lies 0.34 eV below the valence-band top, and the hole gains up to 0.12 eV by exchange with itself.", "The remaining notes are on the crystal's structure and ground state.", "Learned potentials relaxed some other structures of this formula and put them higher, and DFT didn't calculate them, so one may still be lower.", "In r²SCAN, a gap as narrow as this crystal's is often half the real one, or less."]}, "run_times": {"this_property": ["Our DFT code, r²SCAN DFPT permittivity and Born charges with their ground state (12 atoms, 144 k-points, further k-points of its own for the field's response): 87 s on 16 vCPUs (AMD EPYC).", "Our DFT code, RPA@r²SCAN dielectric matrix at one q-point with its ground state (12 atoms, 2 k-points, 1,141 empty bands, 150 eV screening cutoff): 32 s on 16 vCPUs (AMD EPYC).", "Our DFT code, DD-RSH-CAM single point (12 atoms, 54 k-points): 81 s on 16 vCPUs (AMD EPYC).", "Our DFT code, DD-RSH-CAM's screened stand-in single point with band energies, 4 runs (12 atoms, 54 k-points): from 86 s (bands at 1 k-point) to 2.1 min (bands at 4 k-points) on 16 vCPUs (AMD EPYC), summing to 6.7 min.", "Our DFT code, r²SCAN single point (12 atoms, 45 k-points): 5 s on 4 vCPUs (AMD EPYC).", "Our DFT code, HSE06 single point with band energies, 3 runs (12 atoms, 54 k-points): from 68 s (bands at 2 k-points) to 87 s (bands at 4 k-points) on 16 vCPUs (AMD EPYC), summing to 3.8 min.", "Our DFT code, r²SCAN single point with band energies (12 atoms, 72 k-points, bands at 4 k-points): 8 s on 4 vCPUs (AMD EPYC).", "Our DFT code, r²SCAN DFPT permittivity and Born charges with their ground state (12 atoms, 45 k-points): 84 s on 16 vCPUs (AMD EPYC).", "Our DFT code, r²SCAN DFPT Γ-point phonons with their ground state (12 atoms, 45 k-points): 5.2 min on 16 vCPUs (AMD EPYC).", "pydefect, finite-size charge corrections, 6 runs: 2 to 3 s each on 4 vCPUs, summing to 13 s.", "Its runs, timed or not, include those on the perfect crystal, and the semilocal search for the defect's structures."]}}